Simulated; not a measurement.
{"formula": "LaZr4Zn5", "space_group": "P4/mmm", "property": "electric field gradients and quadrupole couplings", "method": {"name": "r²SCAN", "program": "dft", "known_error": "In our tests on 74 crystals, none a known magnet or with a U, 83 quadrupole couplings lay typically 10% from the measured ones, but small ones can be far off, and in four salts with nearly degenerate d orbitals Fe's Mössbauer splittings were mostly 1.6 to 3 times too large."}, "notes": ["The gradients are for atoms at rest. Vzz is the tensor's principal value of largest size. A coupling is the size of eQVzz/h, for the isotope's tabulated quadrupole moment Q (Stone, IAEA, INDC(NDS)-0833, 2021). A site's number counts its element's sites in the structure's order."], "caution": "Some of these results are doubtful; see the notes after them.", "values": {"sites": {"La": {"Vzz_1e21_V_per_m2": -18.9, "asymmetry": 0.0, "Vzz_axis": "along c", "isotope": "139La", "quadrupole_coupling_size_MHz": 94.3, "highest_NQR_line_MHz": 20.2}, "Zr1": {"Vzz_1e21_V_per_m2": 4.55, "asymmetry": 0.0, "isotope": "91Zr", "quadrupole_coupling_size_MHz": 19.4, "highest_NQR_line_MHz": 5.81}, "Zr2": {"Vzz_1e21_V_per_m2": -0.31, "asymmetry": 0.0, "isotope": "91Zr", "quadrupole_coupling_size_MHz": 1.3, "highest_NQR_line_MHz": 0.39}, "Zn1": {"Vzz_1e21_V_per_m2": -0.11, "asymmetry": 0.0, "isotope": "67Zn", "quadrupole_coupling_size_MHz": 0.328, "highest_NQR_line_MHz": 0.098}, "Zn2": {"Vzz_1e21_V_per_m2": 0.54, "asymmetry": 0.0, "isotope": "67Zn", "quadrupole_coupling_size_MHz": 1.6, "highest_NQR_line_MHz": 0.481}, "Zn3": {"Vzz_1e21_V_per_m2": -0.09, "asymmetry": 0.0, "isotope": "67Zn", "quadrupole_coupling_size_MHz": 0.256, "highest_NQR_line_MHz": 0.077}}}, "structure": {"cell": {"a": 3.379, "c": 17.258}, "sites": [["La", "1a", 0, 0, 0], ["Zr", "2g", 0, 0, 0.2154], ["Zr", "2g", 0, 0, 0.4053], ["Zn", "1d", 0.5, 0.5, 0.5], ["Zn", "2h", 0.5, 0.5, 0.1278], ["Zn", "2h", 0.5, 0.5, 0.3109]], "relaxed_in": "r²SCAN", "starting_structure": "a calculated one from the Alexandria database"}, "ground_state": {"method": "r²SCAN", "program": "dft", "energy_above_hull_meV_per_atom": 28, "magnetic_order": "ferromagnetic", "kind_of_order_is_decided_in_this_method": false}, "notes_on_the_results": {"notes": ["The run for the nuclei lost most of the crystal's weak moments, so its values aren't those of the magnetic state.", "At Zr1, Zr2, Zn1, Zn2 and Zn3, a coarser mesh of k-points may change the gradient by up to a quarter, or by 0.04 × 10²¹ V/m² where it is small.", "The remaining notes are on the crystal's structure and ground state.", "The magnetic order is undecided, since the lowest states are too close to rank with confidence. DFT often gives a metal weak moments that the real one lacks, so this one's may not be real."]}, "run_times": {"this_property": ["r²SCAN single point with electric field gradients, 2 runs (10 atoms, spin-polarised): 44 s (1,014 k-points) and 94 s (2,028 k-points) on 16 vCPUs (AMD EPYC)."]}}